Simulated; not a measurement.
{"formula": "Na4Rh3IrS8", "space_group": "R-3m", "property": "refractive index and optical absorption", "method": {"name": "r²SCAN by independent particles, moved to HSE06's gap, without excitons, local fields, phonons or spin–orbit coupling", "program": "dft", "known_error": "In our tests on 54 crystals with direct gaps over 1.2 eV, it missed the refractive index measured below the gap by 3% on average, while Abbe numbers were about a quarter too high, and absorption near the edge was often only half the measured."}, "notes": ["If p, d or f levels of Ir form a band edge, spin–orbit coupling mixes them, which can brighten a weak or forbidden transition, though not one that parity forbids, and can shrink the spread between polarisations.", "The onsets share the error of HSE06's gap. In our tests on 13 compounds of Ru, Rh or Os without moments, to which it gave under 2.3 eV, HSE06's gap was always wider than the measured one, by 0.35 eV on average.", "Coordinates of k are in the reciprocal axes of the conventional cell."], "caution": "Some of these results are doubtful; see the notes after them.", "values": {"refractive_index_at_long_wavelengths": 2.95, "electronic_permittivity": 8.7, "refractive_index_at_589_nm": 3.57, "refractive_index_at_589_nm_by_polarisation": {"across c": 3.8, "along c": 3.05}, "birefringence_at_long_wavelengths": 0.55, "birefringence_at_589_nm": 0.759, "abbe_number": null, "onset_of_direct_absorption_at_1_per_μm_eV": 1.95, "onset_above_band_gap_eV": 0.06, "onset_of_direct_absorption_at_10_per_μm_eV": 2.29, "direct_absorption_at_589_nm_per_μm": 2.5, "efficiency_of_an_ideal_solar_cell_0.5_μm_thick_by_direct_absorption_percent": 22.4}, "structure": {"cell": {"a": 7.237, "c": 18.708}, "sites": [["Na", "3a", 0, 0, 0], ["Na", "9e", 0.5, 0, 0], ["Rh", "9d", 0.5, 0, 0.5], ["Ir", "3b", 0, 0, 0.5], ["S", "6c", 0, 0, 0.2306], ["S", "18h", 0.1665, 0.8335, 0.5633]], "relaxed_in": "r²SCAN", "starting_structure": "a calculated one from the Alexandria database"}, "ground_state": {"method": "r²SCAN", "program": "dft", "energy_above_hull_meV_per_atom": 11, "magnetic_order": "none"}, "notes_on_the_results": {"notes": ["Every transition is moved up by 0.85 eV, which makes the least direct gap 1.93 eV, as in HSE06. The band gap in HSE06 is 1.89 eV, and without phonons nothing is absorbed between the two. The calculated cell is nearly 4 copies of a smaller one, whose bands it folds together, so the least direct gap here may be an indirect gap of that smaller cell.", "The transition across r²SCAN's least direct gap, at the zone-boundary point k = (0, 0.5, 1) in this cell's folded zone, is weak: its Kane energy 2|p|²/m is 0.37 eV, as a mean over polarisations (0.12 across c and 0.88 along c). The first transition at that point whose mean Kane energy is 1 eV or more lies 1.27 eV higher.", "Some polarisation reaches 1 per μm at 1.93 eV, and at 2.07 eV all of them do, a spread of 0.14 eV. By axis, it is first reached at 2.07 eV across c and 1.93 eV along c.", "Up to 9 eV, the mean ε₂, smoothed by 0.1 eV, has peaks of 12 at 3.8 eV, 6.2 at 6.4 eV and 6.3 at 8.1 eV.", "Light of 589 nm lies above the direct gap, so the index there is the real part of a complex one, which we haven't tested and which can change fast with the wavelength. The mean index rises by 0.2650 from 656 to 486 nm, for an Abbe number of 9.7, which doesn't count, since the crystal absorbs at or near those wavelengths.", "Sunlight (AM1.5G) offers 17.1 mA/cm² above the band gap of 1.89 eV, of which a film 500 nm thick on a mirror, with no reflection at its front, absorbs 15.3. With only the radiative loss of a perfect absorber with that gap, a film's efficiency would be 22.4%.", "Spin–orbit coupling, which is left out, narrows the band gap by 0.06 eV, and may move the onsets by as much.", "The remaining notes are on the crystal's structure and ground state.", "At its size, the gap in r²SCAN is typically 20 to 40% too narrow, by our tests, and can be under half the real one."]}, "run_times": {"this_property": ["HSE06 single point with band energies (16 atoms, 4×4×4 k-mesh, bands at 1 k-point): 43 s on 16 vCPUs (Intel Xeon).", "r²SCAN single point with independent-particle optics (16 atoms, 4×4×4 k-mesh, 153 bands, k·p interpolation between the k-points): 95 s on 4 vCPUs (Intel Xeon).", "r²SCAN single point with independent-particle optics (16 atoms, 4×4×4 k-mesh, 1 k-point for the optics, 42 empty bands): 29 s on 4 vCPUs (Intel Xeon).", "Together these used 20 vCPU-minutes."]}}